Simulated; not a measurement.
{"fragment": "CH3CH2OH", "formula": "C2H6O", "covered_by": "cymene*, 1 in the cell, or 0.6 a nm²", "abbreviations": {"cymene": "p-cymene, C10H14"}, "face": "Ru(0001)", "about": "Part of a network of reactions for the thermal atomic layer deposition of Ru on itself. The slab was cut from the crystal at rev-vdW-DF2's lattice (a = 2.711, c = 4.276 Å), and is 6.4 Å thick, with its lowest 50% of atoms held. In rev-vdW-DF2's tests of this slab with Cl, CO and an adatom, a finer k-mesh than the energies' moved an energy of adsorption by up to 0.01 eV (0.5%), a wider cell (where the site was the same) by 0.01 eV (0.6%), and more held layers by 0.07 eV (3.3%), where the percentages are of those energies' mean size.", "method": "Plane-wave PAW DFT in our DFT code. rev-vdW-DF2 made the structures and vibrations, from starts that learned potentials proposed, and r²SCAN+rVV10, optB88-vdW and RPBE are single points on those structures. optB88-vdW is close kin to rev-vdW-DF2, so their agreement shows little. RPBE has no dispersion, so it binds large fragments too weakly, to the slab and to each other. A star marks what is adsorbed. Energies are electronic, with no zero-point energy unless they say so. PET-MAD ran with D3 dispersion. The slab is Ru100, with its lowest 50 atoms held, in a cell of 1.59 nm² by 25 Å, with a dipole correction. Its k-mesh is 2×2 shifted for structures and 3×3 shifted for energies, which are extrapolated from a Gaussian smearing of 0.2 eV. Each energy had a search for lower electronic states. rev-vdW-DF2's also tested for a magnet, and the other methods have spin only where it found one. In a bond or a structure the slab's atoms are marked (s) and the layer's (l), and z is from the slab's highest atom under the layer alone. Atoms count as bonded within 1.22 times the sum of their covalent radii plus 0.1 Å, and hollows of different stacking aren't told apart. Wavenumbers are with the slab held still, so by the reduced mass the stretch of a bond to one of its atoms is too low, by up to about half where that atom is much the lighter. The layer is held still too, so the stretch of a heavy atom's bond to one of its light atoms can be several times too low. The layer's copies are spectators, and whatever the equation names is added to them. Every structure has that same count, which stay whole on the slab but are arranged anew, and its energy is taken against the layer alone, as its own search arranged it, which needn't be the lowest way. What is added can squeeze the spectators into the rest of a small cell, which can cost more than on a wide face at this coverage. Only a metal atom that is added, bare or in a complex, may bond to spectators, and not if one of its ligands is their like. Any other bond to one counts as another species, and so as another step. Whether such a layer would form, or last at a process's temperature, isn't tested here.", "the_layer_alone_in_rev-vdW-DF2": {"copies_by_their_bonds": {"C to 1 Ru (×5); H to 1 Ru": 1}}, "known_errors": ["Against 9 binding energies of H, O and small molecules on Ru, Rh and Ir, derived from measurements, the mean absolute error was 0.33 eV (29% of the mean size) in rev-vdW-DF2, 0.49 (43%) in r²SCAN+rVV10, 0.33 (29%) in optB88-vdW and 0.29 (25%) in RPBE. In rev-vdW-DF2, all of them were too strong. RPBE's error is mostly that of NH₃ and two alkanes, which it binds too weakly or not at all. In rev-vdW-DF2, 7 differences between them of over 0.2 eV (0.61 on average) were 25% off, and 100% had the right sign. So rev-vdW-DF2 missed our pass mark (0.2 eV and 25%, with differences under 50% off and 85% right in sign). Trends between faces are barely tested. No measured case had a halogen, a precursor or a large ligand, or was on Mo or a compound.", "That check is of clean faces. Among spectators only two values were checked, water's binding among O on Ru and CO's barrier to burning among O on Rh (with 0.44 of a layer, against the measured 0.5), and the mean absolute error was 0.18 eV (20% of the mean size) in rev-vdW-DF2, 0.33 (37%) in r²SCAN+rVV10, 0.18 (21%) in optB88-vdW and 0.27 (30%) in RPBE. These are too few for a pass.", "A lower arrangement may exist. A fragment that is no step's reactant has seldom had such a start.", "Of 161 random states and tops on covered faces, a search twice as long from another seed found one lower by over 0.1 eV for 29 (18%), by 1.12 eV at most, and only a higher one for 25. It found one for 1 of the 2 that had none.", "In 14 random cases with no spin in the narrower cells, VASP's r²SCAN+rVV10 gave the saddles' heights over their two ends within 0.008 eV of this program's on average (1.0% of their mean size), and 0.04 eV at worst."], "search": "The learned potential PET-MAD relaxed 73 starts, and then 32 changes to the lowest. Another learned potential relaxed the lowest again. DFT relaxed 4 of the proposed structures.", "reaction": "CH3CH2OH(g) → CH3CH2OH*", "its_energy_eV": {"covered": {"rev-vdW-DF2": -0.74, "r²SCAN+rVV10": -0.9, "optB88-vdW": -0.81, "RPBE": 0.08, "range": "0.98 eV, 155% of their mean size (0.16 eV without RPBE)", "signs": "differ, but only by RPBE's"}, "clean": {"rev-vdW-DF2": -0.83, "r²SCAN+rVV10": -1.02, "optB88-vdW": -0.88, "RPBE": -0.03}}, "rise_from_the_clean_face_eV": {"rev-vdW-DF2": 0.09, "r²SCAN+rVV10": 0.12, "optB88-vdW": 0.07, "RPBE": 0.11, "range": "0.05 eV, of values near zero (0.05 eV without RPBE)", "signs": "agree"}, "in_rev-vdW-DF2": {"bonded": "O to 1 Ru", "bonded_on_the_clean_face": "O to 1 Ru", "bonds_to_the_slab_Å": {"O8–Ru(s)": [2.3]}, "own_bonds_Å": {"C1–H2": 1.1, "C1–H3": 1.11, "C1–H4": 1.1, "C1–C5": 1.51, "C5–H6": 1.11, "C5–H7": 1.1, "C5–O8": 1.46, "O8–H9": 0.99}, "bader_charge_e": -0.02, "bader_charges_e": {"C1": 0.03, "H2": 0.01, "H3": 0.0, "H4": 0.01, "C5": 0.43, "H6": 0.01, "H7": 0.01, "O8": -1.05, "H9": 0.54}, "work_function_eV": {"the_layer_alone": 4.25, "with_it": 3.91}, "wavenumbers_cm-1": "51 68 89 112 153 198 276 401 537 778 837 997 1027 1120 1203 1246 1346 1376 1410 1422 1442 2856 2870 2949 2979 3018 3388", "to_the_nearest_spectators_Å": ["H3–H(l) 2.87"], "structure_Å": "C1 0.00 0.00 3.41; H2 0.34 0.92 3.90; H3 -0.52 0.28 2.48; H4 -0.73 -0.50 4.07; C5 1.15 -0.93 3.12; H6 0.81 -1.84 2.60; H7 1.68 -1.22 4.05; O8 2.11 -0.23 2.28; H9 2.93 -0.78 2.20; Ru(s) 1.89 -0.14 -0.02; H(l) -2.77 2.05 2.64"}, "notes": ["Some of the clean face's values are from a cell of another width."], "run_times": ["a search for a fragment's layers with the learned potential PET-MAD (244 atoms): 3,726 s on 16 vCPUs (AMD EPYC).", "anneals by molecular dynamics, and relaxations with a learned potential, and not DFT (124 atoms): 136 s on one shared H100.", "relaxations with a learned potential, and not DFT, 2 runs (124 to 133 atoms): 2 s each on one shared H100.", "rev-vdW-DF2 relaxation of a slab in our DFT code, 9 runs (124 to 133 atoms): 252 to 2,782 s each on 16 vCPUs (AMD EPYC, Intel Xeon).", "a run of our DFT code that needed more memory (124 atoms): 637 s on 16 vCPUs (AMD EPYC).", "rev-vdW-DF2 single point on a slab in our DFT code, with a search for lower electronic states (124 atoms): 344 s on 32 vCPUs (AMD EPYC).", "a search for a fragment's poses with the learned potential PET-MAD (109 atoms): 677 s on 16 vCPUs (AMD EPYC).", "a search for a fragment's poses among spectators with the learned potential PET-MAD (133 atoms): 760 s on 16 vCPUs (AMD EPYC).", "r²SCAN+rVV10 single point on a slab in our DFT code, with a search for lower electronic states, 2 runs (124 to 133 atoms): 345 to 531 s each on 16 vCPUs (AMD EPYC).", "optB88-vdW single point on a slab in our DFT code, with a search for lower electronic states, 2 runs (124 to 133 atoms): 95 to 100 s each on 16 vCPUs (AMD EPYC).", "RPBE single point on a slab in our DFT code, with a search for lower electronic states, 2 runs (124 to 133 atoms): 77 to 201 s each on 16 vCPUs (AMD EPYC, Intel Xeon).", "rev-vdW-DF2 single point on a slab in our DFT code, with a search for lower electronic states, 2 runs (124 to 133 atoms): 85 to 762 s each on 16 vCPUs (AMD EPYC).", "rev-vdW-DF2 force constants of an adsorbate by finite differences in our DFT code, 2 runs (133 atoms): 865 to 1,150 s each on 16 vCPUs (AMD EPYC)."]}